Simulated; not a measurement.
{"material": "amorphous SiO₂/largely crystalline HfO₂ with an oxide layer of 75% Ti and 25% Bi", "family": "dipole layers between amorphous silica and largely crystalline hafnia", "design": {"dopant": "Ti", "codopant": "Bi", "share": 25}, "added_cations_1e14_per_cm2": {"Bi": 1.81, "Ti": 5.44}, "method": "Learned potentials made this structure. NEP89 quenched the two films, and PET-MAD relaxed them, and then, with every mass set to 25 u, melted the middle of the stack at 5000 K, held it at 3200 K for 4.5 ps, cooled it to 1400 K in 9 ps and then to 100 K, and relaxed it. r²SCAN at 500 eV (PAW, Γ point, dipole correction) then relaxed it for up to 12 steps, towards 0.12 eV/Å. Atoms tagged 0 stayed where the potentials put them, and those tagged 2 moved as one body. The undoped stacks' and crystalline oxides' values were calculated beforehand in the DFT code, with the same PAW files. A threshold shift is the vacuum step of a blank, which is the same stack with a layer of HfO₂, less this stack's.", "check_against_measurements": "This method missed its check: for six elements, differences between mean shifts were 0.32 V off, where 0.25 was allowed and predicting no change gives 0.44. That supports a large change's direction, and not its size. The other quantities are unchecked. No measured shift was compared for Bi. Measured with Ti alone, in other stacks: about +0.25 V for 1 nm of its oxide (Maeng et al., Applied Physics Letters 96, 082905, 2010).", "limits": "There is no silicon channel, gate metal or fixed charge, and the layer was put at the interface by hand. The potentials have no explicit long-range electrostatics. PET-MAD's energies favour large dipoles more than r²SCAN's do, so it probably exaggerates differences between layers. The slab's free faces can set its gap. The melt's height is fixed by an assumed volume for each oxide, which the added thickness mostly repeats.", "note": "This is one small glass. Its step scatters from glass to glass by 0.6 to 1.2 V, depending on the layer, so only the mean of many is a prediction. A state's shares are as the DFT code divides it among the atoms, and another division would give other shares.", "zero_of_the_shifts": "The blank only adds HfO₂ to HfO₂, which should shift nothing, yet its vacuum step lies 0.26 ± 0.05 V from that of the stack with no layer, for an unknown cause. So the zero of these shifts is unsure by about that much, and those from the blank were mostly more negative than the measured ones.", "threshold_shift_of_all_cells_V": {"mean": -0.28, "standard_error": 0.057, "cells": 126, "mean_from_the_stack_with_no_layer": -0.018}, "r2SCAN": {"vacuum_step_hafnia_less_silica_eV": -1.579, "slab_gap_eV": 2.918, "highest_filled_state_shares": {"Si": 0.0, "O": 0.95, "Hf": 0.05, "Ti": 0.0, "Bi": 0.0}, "lowest_empty_state_shares": {"Si": 0.0, "O": 0.18, "Hf": 0.04, "Ti": 0.78, "Bi": 0.0}, "threshold_shift_V": -0.823, "largest_force_left_eV_per_angstrom": 1.144, "dopants": {"Bi": {"effective_coordination_number": 3.35, "oxygen_bond_angstrom": 2.188, "share_of_its_oxygens_on_Si": 0.43, "share_of_its_oxygens_on_Hf": 0.43}, "Ti": {"effective_coordination_number": 4.57, "oxygen_bond_angstrom": 1.894, "share_of_its_oxygens_on_Si": 0.21, "share_of_its_oxygens_on_Hf": 0.79}}, "Si_O_Si_bridges": 42, "oxygens_on_one_Si": 12, "O_O_bonds": 0}, "structure_from_the_learned_potentials": {"cell_angstrom": [10.5, 10.5, 29.0], "elements": "Si O O O O O Si Si Si O O Si O O O O Si O Si O O Si Si O O O Si O O Si O O Si Si O Si O Si O O Si Si Si O O O O O Si O O O O O O O O O Si O O O Si O Si O Si O O O Si O Hf Hf Hf O O O O O O O O O O O O Hf Hf Hf O O Hf Hf Hf O Hf Hf O Hf Hf O O O O O Hf O O O Hf Hf O Hf O O O Hf O Hf O O O O O O O O Hf O O O O O O Hf Hf Hf O Hf O O O O O Ti O O Bi O Ti O O Bi O Ti Ti O O O Ti O O Ti O O O", "tags": "11100010111010010101100000010100011110001100100101010010101101101001010122221122211221111112112221212121112211112111221221111222221221212221112211111111111111111111111", "positions_angstrom": [[9.855, 6.407, 10.662], [9.225, 5.219, 9.768], [6.777, 1.476, 10.391], [1.648, 9.165, 5.617], [3.771, 7.743, 5.239], [7.476, 1.032, 5.88], [6.829, 3.48, 16.314], [8.667, 5.42, 8.293], [7.608, 8.222, 11.488], [4.989, 0.366, 14.115], [6.38, 8.427, 10.451], [5.131, 8.196, 6.026], [0.844, 9.167, 11.962], [7.151, 5.95, 8.173], [3.136, 3.356, 7.182], [2.065, 0.902, 12.791], [9.757, 3.975, 6.27], [0.607, 5.667, 11.391], [4.71, 3.02, 7.154], [5.938, 2.518, 12.736], [1.904, 4.289, 9.443], [0.182, 9.459, 6.233], [2.316, 7.725, 5.935], [6.136, 0.165, 7.902], [9.752, 8.157, 5.895], [8.655, 4.036, 7.459], [6.038, 0.501, 6.342], [8.73, 9.386, 11.318], [9.465, 2.635, 5.465], [1.889, 4.672, 11.052], [4.958, 1.707, 6.216], [1.26, 6.576, 5.516], [10.224, 6.617, 6.08], [5.13, 1.956, 14.055], [5.721, 6.701, 14.534], [5.672, 1.129, 9.226], [1.347, 2.948, 14.506], [5.891, 5.716, 7.184], [1.317, 1.88, 8.484], [0.708, 3.971, 6.988], [2.153, 2.436, 13.192], [4.819, 8.976, 10.613], [0.189, 0.71, 8.642], [9.818, 6.382, 7.652], [8.555, 6.398, 16.135], [0.458, 9.828, 7.809], [9.933, 0.17, 5.517], [5.679, 2.658, 15.406], [9.016, 1.282, 6.233], [3.716, 2.753, 13.641], [6.062, 6.858, 6.01], [0.01, 0.208, 10.133], [9.345, 1.273, 7.854], [4.539, 5.926, 8.076], [3.808, 7.904, 9.873], [2.402, 7.455, 7.545], [7.038, 8.331, 12.998], [9.585, 5.311, 5.342], [10.261, 9.25, 10.796], [4.508, 8.894, 12.21], [4.741, 8.423, 7.597], [8.421, 2.872, 11.997], [1.172, 10.119, 13.224], [5.104, 2.772, 8.698], [7.214, 1.818, 11.944], [5.697, 9.625, 5.519], [1.774, 3.389, 8.053], [1.659, 3.298, 11.913], [5.662, 4.224, 6.584], [10.378, 7.822, 10.01], [3.788, 7.325, 8.352], [4.698, 0.019, 10.003], [4.087, 4.545, 23.321], [7.587, 9.797, 23.34], [5.837, 1.88, 22.225], [7.587, 0.765, 21.947], [5.975, 2.184, 20.124], [5.693, 9.872, 20.032], [5.838, 8.503, 23.709], [4.088, 3.292, 21.736], [7.59, 8.547, 21.754], [5.957, 7.369, 20.148], [5.157, 8.092, 17.695], [5.835, 5.692, 23.754], [5.834, 0.446, 23.761], [7.271, 2.731, 17.778], [2.05, 9.169, 14.144], [2.056, 6.17, 18.4], [4.294, 8.412, 19.556], [4.22, 3.996, 19.569], [0.148, 10.372, 18.524], [4.087, 0.764, 21.939], [8.736, 6.313, 18.346], [0.481, 3.358, 19.638], [4.086, 9.799, 23.336], [0.586, 0.766, 21.94], [0.587, 4.546, 23.327], [9.245, 1.092, 18.016], [4.089, 8.544, 21.753], [8.524, 9.966, 14.237], [7.585, 4.545, 23.325], [9.231, 2.067, 19.96], [2.337, 0.449, 23.757], [0.089, 6.581, 17.789], [1.91, 1.946, 20.068], [7.714, 8.067, 17.9], [2.338, 7.135, 22.234], [9.333, 3.253, 23.7], [2.554, 0.283, 16.529], [7.846, 5.438, 13.577], [5.214, 0.883, 18.758], [4.707, 6.585, 16.464], [9.34, 8.505, 23.71], [7.432, 8.78, 19.791], [5.657, 0.242, 16.961], [9.244, 8.033, 14.294], [7.587, 6.02, 21.941], [9.336, 1.883, 22.229], [0.675, 8.852, 16.298], [9.338, 7.136, 22.235], [2.339, 5.694, 23.754], [6.864, 8.93, 15.233], [7.654, 0.016, 18.682], [9.089, 4.51, 19.227], [2.143, 4.583, 19.729], [2.338, 3.253, 23.692], [0.582, 3.293, 21.743], [9.338, 0.448, 23.761], [2.337, 1.882, 22.223], [7.586, 3.293, 21.74], [6.224, 4.962, 16.588], [9.337, 5.693, 23.755], [0.588, 6.018, 21.94], [2.564, 7.381, 19.931], [0.587, 8.544, 21.753], [10.407, 7.177, 15.736], [0.587, 9.8, 23.336], [5.838, 7.136, 22.233], [5.836, 3.251, 23.694], [1.867, 0.825, 18.34], [6.228, 4.655, 19.601], [1.694, 4.552, 17.062], [4.088, 6.018, 21.936], [2.337, 8.506, 23.707], [10.304, 0.195, 13.857], [1.92, 4.519, 15.36], [2.692, 7.263, 16.802], [8.974, 7.326, 20.03], [9.241, 3.842, 13.693], [8.206, 3.282, 15.447], [7.589, 6.881, 14.535], [3.946, 2.452, 18.412], [4.193, 8.434, 15.216], [4.751, 5.063, 13.168], [4.04, 5.539, 18.219], [2.442, 9.111, 15.913], [5.249, 9.039, 13.917], [3.605, 5.239, 14.964], [0.412, 2.344, 17.889], [3.469, 10.232, 19.005], [7.002, 9.604, 16.933], [3.248, 5.321, 11.656], [0.748, 5.721, 14.697], [7.46, 3.421, 19.678], [7.524, 0.581, 12.95], [8.489, 6.858, 11.441], [8.499, 0.145, 16.208]]}, "structure_after_r2SCAN": {"cell_angstrom": [10.5, 10.5, 29.0], "elements": "Si O O O O O Si Si Si O O Si O O O O Si O Si O O Si Si O O O Si O O Si O O Si Si O Si O Si O O Si Si Si O O O O O Si O O O O O O O O O Si O O O Si O Si O Si O O O Si O Hf Hf Hf O O O O O O O O O O O O Hf Hf Hf O O Hf Hf Hf O Hf Hf O Hf Hf O O O O O Hf O O O Hf Hf O Hf O O O Hf O Hf O O O O O O O O Hf O O O O O O Hf Hf Hf O Hf O O O O O Ti O O Bi O Ti O O Bi O Ti Ti O O O Ti O O Ti O O O", "tags": "11100010111010010101100000010100011110001100100101010010101101101001010122221122211221111112112221212121112211112111221221111222221221212221112211111111111111111111111", "positions_angstrom": [[9.773, 6.55, 10.661], [9.138, 5.325, 9.811], [6.715, 1.5, 10.344], [1.648, 9.165, 5.617], [3.771, 7.743, 5.239], [7.476, 1.032, 5.88], [6.03, 3.529, 16.308], [8.667, 5.42, 8.293], [7.445, 8.312, 11.397], [4.668, 0.303, 14.07], [6.146, 8.307, 10.437], [5.131, 8.196, 6.026], [0.203, 9.231, 12.228], [7.151, 5.95, 8.173], [3.136, 3.356, 7.182], [1.27, 1.09, 12.697], [9.757, 3.975, 6.27], [0.603, 5.888, 11.289], [4.71, 3.02, 7.154], [5.541, 2.414, 12.59], [1.856, 4.343, 9.391], [0.182, 9.459, 6.233], [2.316, 7.725, 5.935], [6.136, 0.165, 7.902], [9.752, 8.157, 5.895], [8.655, 4.036, 7.459], [6.038, 0.501, 6.342], [8.398, 9.532, 10.927], [9.465, 2.635, 5.465], [1.772, 4.782, 10.975], [4.958, 1.707, 6.216], [1.26, 6.576, 5.516], [10.224, 6.617, 6.08], [4.678, 1.889, 13.876], [5.185, 6.891, 14.16], [5.626, 1.127, 9.206], [0.97, 3.189, 14.43], [5.891, 5.716, 7.184], [1.317, 1.88, 8.484], [0.708, 3.971, 6.988], [1.679, 2.566, 13.119], [4.652, 8.985, 10.594], [0.189, 0.71, 8.642], [9.818, 6.382, 7.652], [7.889, 6.577, 16.046], [0.458, 9.828, 7.809], [9.933, 0.17, 5.517], [5.111, 2.71, 15.212], [9.016, 1.282, 6.233], [3.271, 2.586, 13.448], [6.062, 6.858, 6.01], [0.033, 0.249, 10.153], [9.345, 1.273, 7.854], [4.539, 5.926, 8.076], [3.654, 7.925, 9.845], [2.402, 7.455, 7.545], [6.867, 8.529, 12.895], [9.585, 5.311, 5.342], [10.008, 9.361, 10.792], [4.216, 8.933, 12.165], [4.741, 8.423, 7.597], [8.005, 3.137, 12.041], [0.67, 10.274, 13.385], [5.104, 2.772, 8.698], [6.977, 1.931, 11.905], [5.697, 9.625, 5.519], [1.774, 3.389, 8.053], [1.37, 3.471, 11.834], [5.662, 4.224, 6.584], [10.258, 7.969, 9.994], [3.788, 7.325, 8.352], [4.627, 0.025, 9.979], [2.791, 4.723, 23.22], [6.291, 9.975, 23.238], [4.541, 2.058, 22.123], [6.291, 0.943, 21.846], [4.575, 2.366, 19.981], [4.6, 10.078, 19.693], [4.543, 8.681, 23.608], [2.792, 3.47, 21.635], [6.295, 8.724, 21.653], [4.527, 7.565, 20.029], [2.768, 8.056, 17.72], [4.539, 5.87, 23.653], [4.538, 0.624, 23.659], [6.014, 2.7, 17.792], [1.81, 9.54, 14.217], [1.233, 6.411, 18.171], [2.892, 8.755, 19.598], [3.034, 4.021, 19.466], [-0.715, 10.622, 18.314], [2.791, 0.942, 21.838], [7.756, 6.471, 18.131], [-0.659, 3.647, 19.544], [2.791, 9.977, 23.235], [-0.709, 0.944, 21.839], [-0.709, 4.724, 23.226], [8.268, 1.235, 17.985], [2.794, 8.722, 21.652], [8.055, 10.032, 14.272], [6.29, 4.722, 23.224], [8.051, 2.273, 19.866], [1.041, 0.627, 23.656], [-0.812, 6.803, 17.847], [0.758, 2.243, 19.977], [6.158, 7.921, 17.713], [1.043, 7.313, 22.132], [8.038, 3.431, 23.599], [2.034, 0.353, 16.687], [7.348, 5.446, 13.614], [4.035, 1.056, 18.477], [3.844, 6.47, 16.318], [8.044, 8.683, 23.609], [6.149, 8.746, 19.641], [4.831, 0.128, 16.898], [8.82, 8.113, 14.341], [6.292, 6.198, 21.84], [8.04, 2.061, 22.127], [0.153, 8.927, 16.277], [8.043, 7.314, 22.134], [1.043, 5.871, 23.653], [6.351, 8.916, 15.134], [6.981, -0.248, 18.566], [7.838, 4.682, 19.019], [1.05, 4.823, 19.519], [1.042, 3.431, 23.591], [-0.713, 3.471, 21.642], [8.042, 0.626, 23.66], [1.041, 2.06, 22.122], [6.291, 3.471, 21.638], [5.459, 5.051, 16.497], [8.041, 5.871, 23.654], [-0.707, 6.196, 21.839], [1.301, 7.514, 19.893], [-0.708, 8.721, 21.652], [9.915, 7.163, 15.749], [-0.709, 9.978, 23.234], [4.542, 7.313, 22.132], [4.54, 3.429, 23.592], [0.902, 1.227, 18.15], [5.004, 4.785, 19.555], [0.525, 4.702, 16.873], [2.793, 6.196, 21.835], [1.041, 8.683, 23.606], [9.88, 0.262, 14.219], [1.204, 4.866, 15.284], [1.528, 6.762, 15.972], [7.742, 7.449, 19.873], [8.688, 3.84, 13.96], [7.58, 3.423, 15.837], [7.131, 7.041, 14.353], [2.709, 2.61, 18.134], [3.689, 8.383, 15.395], [4.492, 5.007, 13.153], [3.064, 5.474, 17.963], [1.906, 9.177, 16.013], [4.704, 8.946, 13.937], [3.138, 5.17, 14.855], [-0.697, 2.61, 17.823], [2.284, 10.639, 19.187], [6.286, 9.683, 16.828], [3.175, 5.354, 11.552], [-0.177, 5.686, 14.392], [6.251, 3.584, 19.606], [7.396, 0.729, 12.896], [8.44, 7.015, 11.511], [7.683, 0.345, 16.146]]}, "run_times": ["melt and quench of 2 cells with the learned potential PET-MAD, 64 runs (167 atoms): 2,158 to 6,281 s each on 4 vCPUs (AMD EPYC, Intel Xeon).", "r²SCAN relaxation, 128 runs (167 atoms): 103 to 1,185 s each on 16 vCPUs (AMD EPYC, Intel Xeon).", "HSE06 single point, 4 runs (167 atoms): 488 to 725 s each on 16 vCPUs (AMD EPYC, Intel Xeon)."]}